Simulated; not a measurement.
{"formula": "Ca4PdSn8", "space_group": "Pmm2", "property": "Mössbauer parameters", "of": {"nucleus": "119Sn"}, "method": {"name": "r²SCAN", "program": "dft", "known_error": "In our tests its isomer shifts missed 27 measured ones by 0.12 mm/s on average, and its splittings were typically a quarter off, and too large for tin(II)."}, "notes": ["The parameters are for atoms at rest. Velocities are for the γ ray of 23.87 keV. The splitting has the sign of eQVzz, for the excited level's tabulated quadrupole moment Q of −132 mb (Stone, IAEA, INDC(NDS)-0833, 2021). A site's number counts its element's sites in the structure's order.", "The isomer shift is against CaSnO₃ or SnO₂, from the density at the nucleus by a straight line that is fitted to the measured shifts of 27 sites. How well it ranks similar crystals hasn't been tested.", "Spin–orbit coupling is left out, which can move the gradients at and beside Sn. In our tests it moved some heavy elements' by next to nothing, and Bi's in Bi₂Se₃ by over half.", "Where the asymmetry is near 1, the signs and Vzz's axis say little."], "structure": {"cell": {"a": 4.493, "b": 4.64, "c": 16.766}, "sites": [["Ca", "1a", 0, 0, 0], ["Ca", "1b", 0, 0.5, 0.483], ["Ca", "1c", 0.5, 0, 0.1855], ["Ca", "1d", 0.5, 0.5, 0.6939], ["Pd", "1a", 0, 0, 0.7774], ["Sn", "1a", 0, 0, 0.335], ["Sn", "1a", 0, 0, 0.6223], ["Sn", "1b", 0, 0.5, 0.1564], ["Sn", "1b", 0, 0.5, 0.8611], ["Sn", "1c", 0.5, 0, 0.5087], ["Sn", "1c", 0.5, 0, 0.8604], ["Sn", "1d", 0.5, 0.5, 0.034], ["Sn", "1d", 0.5, 0.5, 0.3323]], "relaxed_in": "r²SCAN", "starting_structure": "a calculated one from the Alexandria database"}, "values": {"sites": {"Sn1": {"isomer_shift_mm_per_s": 2.52, "quadrupole_splitting_mm_per_s": 0.45, "Vzz_1e21_V_per_m2": -5.33, "asymmetry": 0.32, "Vzz_axis": "along c"}, "Sn2": {"isomer_shift_mm_per_s": 1.97, "quadrupole_splitting_mm_per_s": -0.86, "Vzz_1e21_V_per_m2": 10.1, "asymmetry": 0.4, "Vzz_axis": "along a"}, "Sn3": {"isomer_shift_mm_per_s": 2.33, "quadrupole_splitting_mm_per_s": -1.5, "Vzz_1e21_V_per_m2": 16.1, "asymmetry": 0.89, "Vzz_axis": "along c"}, "Sn4": {"isomer_shift_mm_per_s": 2.22, "quadrupole_splitting_mm_per_s": -1.3, "Vzz_1e21_V_per_m2": 15.2, "asymmetry": 0.45, "Vzz_axis": "along a"}, "Sn5": {"isomer_shift_mm_per_s": 2.35, "quadrupole_splitting_mm_per_s": 1.24, "Vzz_1e21_V_per_m2": -13.3, "asymmetry": 0.88, "Vzz_axis": "along b"}, "Sn6": {"isomer_shift_mm_per_s": 2.21, "quadrupole_splitting_mm_per_s": -1.51, "Vzz_1e21_V_per_m2": 18.3, "asymmetry": 0.08, "Vzz_axis": "along b"}, "Sn7": {"isomer_shift_mm_per_s": 2.35, "quadrupole_splitting_mm_per_s": 1.66, "Vzz_1e21_V_per_m2": 17.4, "asymmetry": 0.99}, "Sn8": {"isomer_shift_mm_per_s": 2.56, "quadrupole_splitting_mm_per_s": 0.11, "Vzz_1e21_V_per_m2": -1.23, "asymmetry": 0.61, "Vzz_axis": "along a"}}, "mean_isomer_shift_mm_per_s": 2.31}, "ground_state": {"method": "r²SCAN", "program": "dft", "energy_above_hull_meV_per_atom": 103, "magnetic_order": "none"}, "notes_on_the_results": {"notes": ["At Sn1, a coarser mesh of k-points changes the quadrupole splitting by 0.05 mm/s.", "At Sn7 the asymmetry is so near 1 that the quadrupole splitting and Vzz have no sign.", "At Sn8, a coarser mesh of k-points changes the quadrupole splitting by 0.02 mm/s.", "By Löwdin's projections, Sn3's valence shell holds 1.51 s and 2.82 p electrons, of which the p orbital along the axis of Vzz holds 0.79 electrons, and the two across it 1.02 each on average; Sn6's valence shell holds 1.49 s and 2.71 p electrons, of which the p orbital along the axis of Vzz holds 0.77 electrons, and the two across it 0.97 each on average; Sn7's valence shell holds 1.51 s and 2.77 p electrons, of which the p orbital along the axis of Vzz holds 1.12 electrons, and the two across it 0.83 each on average. These counts move charge from anions to cations, so they compare only between sites with like neighbours, and to about 0.03 electron. In our tests such counts followed large changes of a gradient, but not always those of about 10%. In a few test crystals an s electron was worth about +3.6 mm/s of shift, and a p electron −0.4."]}, "run_times": {"this_property": ["r²SCAN single point with electric field gradients, 2 runs (13 atoms): 35 s (256 k-points) and 75 s (576 k-points) on 16 vCPUs (Intel Xeon).", "r²SCAN single point (13 atoms, 256 k-points): 39 s on 16 vCPUs (Intel Xeon).", "Together these used 40 vCPU-minutes."]}}